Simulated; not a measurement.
{"formula": "Ca2Ni0.75Co0.25WO6", "space_group": "P2_1/c", "property": "random alloy", "of": {"alloy": "Ca2Ni1-xCoxWO6", "x": 0.25}, "method": {"name": "r²SCAN+U (U = 2.4 eV on Ni, 2.3 eV on Co and 3 eV on W) on a special quasirandom cell of 120 atoms, at 0 K and without the entropy of mixing; the gap is HSE06's without spin–orbit coupling, from that cell's highest filled level to its lowest empty one", "program": "The DFT code, and icet 4.0 for the arrangement", "known_error": "In our tests on 44 magnetic insulators of 3d metals, HSE06 missed the measured gap, mostly an edge of absorption, by 0.7 eV on average, and was usually too wide."}, "notes": ["The gap is that of one small arrangement, whose outermost levels may lie on a few atoms, so it can differ in a larger cell.", "In our tests two codes' mixing energies differed by up to 1.3 meV per atom, which here would be 0.07 eV in the interaction parameter.", "r²SCAN+U can choose the wrong magnetic order for an end member, or give one to a crystal that really has none.", "The cell holds only 3 Co atoms, so it is a rough stand-in for a random alloy.", "The distances are means over each shared site's 6 nearest atoms."], "values": {"band_gap_eV": 3.68, "mixing_energy_meV_per_atom": 0.2, "interaction_parameter_eV_per_shared_site": 0.008, "formation_energy_eV_per_atom": -2.628, "net_spin_moment_μB_per_atom": null, "mean_sizes_of_spin_moments_in_atomic_spheres_μB": {"Ni": 1.71, "Co": 2.61}, "density_g_per_cm3": 6.03, "volume_Å3_per_atom": 11.52, "volume_above_vegards_law_percent": 0.0, "mean_nearest_neighbour_distances_Å": {"Ni–O": 2.07, "Co–O": 2.09}}, "structure": {"cell": {"a": 5.392, "b": 5.562, "c": 9.36, "beta": 124.8}, "sites": [["Ca", "4e", 0.2345, 0.054, 0.7476], [{"Ni": 0.75, "Co": 0.25}, "2a", 0, 0, 0], ["W", "2d", 0.5, 0, 0.5], ["O", "4e", 0.1682, 0.1938, 0.4558], ["O", "4e", 0.2598, 0.716, 0.4496], ["O", "4e", 0.351, 0.0288, 0.2594]], "relaxed_in": "r²SCAN+U", "starting_structure": "one between the relaxed Ca2NiWO6 and Ca2CoWO6, both begun in the structure of Ca2NiWO6, which is a measured one from the Crystallography Open Database"}, "ground_state": {"method": "r²SCAN+U", "program": "dft", "energy_above_hull_meV_per_atom": 0}, "notes_on_the_results": {"notes": ["The cell's spins were started in the antiferromagnetic order that was found for Ca2NiWO6, with its ions' orbitals filled as in the end members. No other start was tried, so a lower state may exist, and a real alloy's spins may be disordered. The mixing energy is taken from each end member's own lowest state, which for Ca2CoWO6 is antiferromagnetic.", "The cell's net moment of 0.01 μB per atom doesn't count as a value, since it depends on how this one arrangement shares the atoms between the two directions of spin.", "The structure is the supercell's average, in Ca2NiWO6's symmetry, and the atoms lie up to 0.03 Å from its sites. A learned potential took the relaxation's first steps, and DFT finished it.", "The formation energy is relative to fcc Ca, Ni's fitted energy, Co's fitted energy, W's fitted energy and O₂'s fitted energy."]}, "run_times": {"this_property": ["r²SCAN+U single point, 9 runs: from 8 s (20 atoms, 36 k-points, spin-polarised, light settings) to 54 s (20 atoms, 192 k-points, spin-polarised) on 4 vCPUs, summing to 4.2 min.", "r²SCAN+U single point, 7 runs (spin-polarised): from 8 s (20 atoms, 36 k-points, light settings) to 29 s (40 atoms, 96 k-points) on 16 vCPUs (AMD EPYC), summing to 1.9 min.", "r²SCAN+U relaxation (20 atoms, 36 k-points, spin-polarised, 5 steps): 29 s on 4 vCPUs (Intel Xeon 6975P-C).", "r²SCAN+U single point with band energies, 3 runs (40 atoms, 96 k-points, spin-polarised): from 44 s (bands at 10 k-points) to 69 s (bands at 72 k-points) on 16 vCPUs (AMD EPYC), summing to 2.7 min.", "r²SCAN+U single point with band energies (40 atoms, 18 k-points, bands at 13 k-points, spin-polarised): 58 s on 4 vCPUs (AMD EPYC).", "r²SCAN+U+SOC single point with band energies (40 atoms, 18 k-points, bands at 13 k-points): 5.2 min on 16 vCPUs (AMD EPYC).", "The learned potential PET-OMat, first guess at the structure, which DFT may not use (20 atoms): 9 s on 4 vCPUs (AMD EPYC).", "r²SCAN+U single point, 10 runs: from 8 s (20 atoms, 36 k-points, light settings) to 38 s (40 atoms, 12 k-points, spin-polarised, light settings) on 4 vCPUs (AMD EPYC), summing to 3.5 min.", "r²SCAN+U single point, 11 runs (spin-polarised): from 10 s (20 atoms, 36 k-points, light settings) to 12 min (120 atoms, 36 k-points) on 16 vCPUs (AMD EPYC), summing to 16 min.", "r²SCAN+U search for the lowest filling of the orbitals, 2 runs (spin-polarised, light settings): 50 s (40 atoms, 9 k-points) and 4.2 min (20 atoms, 12 k-points) on 4 vCPUs (AMD EPYC).", "r²SCAN+U relaxation, 2 runs (spin-polarised, 5 steps): 13 s (20 atoms, 36 k-points) and 3.6 min (120 atoms, 8 k-points) on 16 vCPUs (AMD EPYC).", "r²SCAN+U single point with band energies, 5 runs (spin-polarised): from 58 s (40 atoms, 96 k-points, bands at 34 k-points) to 21 min (120 atoms, 36 k-points, bands at 54 k-points) on 16 vCPUs (AMD EPYC), summing to 58 min.", "The learned potential PET-OMat, relaxations of the shaken end members, with the choice of their supercell (120 atoms): 52 s on 4 vCPUs (AMD EPYC).", "icet and the learned potential PET-OMat, search for a special quasirandom structure, and its relaxation to start DFT from (120 atoms): 41 s on 4 vCPUs (AMD EPYC).", "HSE06 single point with band energies (120 atoms, 4 k-points, bands at 3 k-points, spin-polarised): 6.2 min on 32 vCPUs (AMD EPYC).", "Together these used 28 vCPU-hours.", "Of these, the runs added for a random alloy's supercell (methods run: r²SCAN+U, a learned potential, HSE06) used 26 vCPU-hours.", "A calculation may also rest on runs that weren't added for it.", "Its runs, timed or not, include those on its pure end members."]}}